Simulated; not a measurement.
{"fragment": "SiH4", "formula": "SiH4", "covered_by": "Si*, 14 in the cell, or 13.4 a nm²", "face": "δ-Ni₂Si(100)", "about": "Part of a network of reactions for the thermal atomic layer deposition of Ni2Si on itself. The slab was cut from the crystal at rev-vdW-DF2's lattice (a = 5.016, b = 3.715, c = 7.040 Å), and is 6.9 Å thick, with its lowest 44% of atoms held and Ni outermost. In rev-vdW-DF2 it had the lowest surface energy, by only 1 to 3%, of 57 endings of 9 low-index faces that aren't polar, each in its smallest cell, at chemical potentials midway between those of the film's equilibria with its two neighbouring solids. In rev-vdW-DF2's tests of this slab with Cl, CO and an adatom, a finer k-mesh than the energies' moved an energy of adsorption by up to 0.007 eV (0.5%), a wider cell (where the site was the same) by 0.009 eV (0.7%), and more held layers by 0.07 eV (5.0%), where the percentages are of those energies' mean size. The film is taken to be this form of the crystal, though it may grow in another, or be amorphous.", "method": "Plane-wave PAW DFT in our DFT code. rev-vdW-DF2 made the structures and vibrations, from starts that learned potentials proposed, and r²SCAN+rVV10, optB88-vdW and RPBE are single points on those structures. optB88-vdW is close kin to rev-vdW-DF2, so their agreement shows little. RPBE has no dispersion, so it binds large fragments too weakly, to the slab and to each other. A star marks what is adsorbed. Energies are electronic, with no zero-point energy unless they say so. PET-MAD ran with D3 dispersion. The slab is Ni48Si24, with its lowest 32 atoms held, in a cell of 1.05 nm² by 25 Å, with a dipole correction. Its k-mesh is 2×2 shifted for structures and 3×3 for energies, which are extrapolated from a Gaussian smearing of 0.2 eV. Each energy had a search for lower electronic states. rev-vdW-DF2's also tested for a magnet, and the other methods have spin only where it found one. In a bond or a structure the slab's atoms are marked (s) and the layer's (l), and z is from the slab's highest atom under the layer alone. Atoms count as bonded within 1.22 times the sum of their covalent radii plus 0.1 Å, and hollows of different stacking aren't told apart. Wavenumbers are with the slab held still, so by the reduced mass the stretch of a bond to one of its atoms is too low, by up to about half where that atom is much the lighter. The layer is held still too, so the stretch of a heavy atom's bond to one of its light atoms can be several times too low. The layer serves as the surface. Its atoms stay near their places in the lowest arrangement found in which all touch the slab, and none of the slab's moves by over about 1.8 Å. Each energy is taken against that layer alone. Whatever the equation names is added to the whole layer. Whether such a layer would form, or last at a process's temperature, isn't tested here.", "the_layer_alone_in_rev-vdW-DF2": {"copies_by_their_bonds": {"Si to 2 Ni": 4, "Si to 3 Ni and 2 Si": 4, "Si to 2 Ni and 1 Si": 2, "Si to 3 Ni and 1 Si": 2, "Si to 1 Ni": 2}, "contacts_of_bonding_length_between_copies": {"Si–Si": 18}}, "known_errors": ["Against 9 binding energies of H, O and small molecules on Ru, Rh and Ir, derived from measurements, the mean absolute error was 0.33 eV (29% of the mean size) in rev-vdW-DF2, 0.49 (43%) in r²SCAN+rVV10, 0.33 (29%) in optB88-vdW and 0.29 (25%) in RPBE. In rev-vdW-DF2, all of them were too strong. RPBE's error is mostly that of NH₃ and two alkanes, which it binds too weakly or not at all. In rev-vdW-DF2, 7 differences between them of over 0.2 eV (0.61 on average) were 25% off, and 100% had the right sign. So rev-vdW-DF2 missed our pass mark (0.2 eV and 25%, with differences under 50% off and 85% right in sign). Trends between faces are barely tested. No measured case had a halogen, a precursor or a large ligand, or was on Mo or a compound.", "That check is of clean faces. Among spectators only two values were checked, water's binding among O on Ru and CO's barrier to burning among O on Rh (with 0.44 of a layer, against the measured 0.5), and the mean absolute error was 0.18 eV (20% of the mean size) in rev-vdW-DF2, 0.33 (37%) in r²SCAN+rVV10, 0.18 (21%) in optB88-vdW and 0.27 (30%) in RPBE. These are too few for a pass.", "A lower arrangement may exist. A fragment that is no step's reactant has seldom had such a start.", "Of 161 random states and tops on covered faces, a search twice as long from another seed found one lower by over 0.1 eV for 29 (18%), by 1.12 eV at most, and only a higher one for 25. It found one for 1 of the 2 that had none.", "In 14 random cases with no spin in the narrower cells, VASP's r²SCAN+rVV10 gave the saddles' heights over their two ends within 0.008 eV of this program's on average (1.0% of their mean size), and 0.04 eV at worst."], "search": "The learned potential PET-MAD relaxed 32 starts, and then 16 changes to the lowest. The starts brought the free molecule down onto the layer, so a lower form may lie behind a barrier. Another learned potential relaxed the lowest again, with more starts. DFT relaxed 5 of the proposed structures.", "reaction": "SiH4(g) → SiH4*", "its_energy_eV": {"covered": {"rev-vdW-DF2": -0.29, "r²SCAN+rVV10": -0.29, "optB88-vdW": -0.34, "RPBE": 0.15, "range": "0.49 eV, 183% of their mean size (0.05 eV without RPBE)", "signs": "differ, but only by RPBE's"}, "clean": {"rev-vdW-DF2": -1.7, "r²SCAN+rVV10": -2.01, "optB88-vdW": -1.55, "RPBE": -1.1}}, "rise_from_the_clean_face_eV": {"rev-vdW-DF2": 1.41, "r²SCAN+rVV10": 1.72, "optB88-vdW": 1.21, "RPBE": 1.24, "range": "0.51 eV, 37% of their mean size (0.51 eV without RPBE)", "signs": "agree"}, "in_rev-vdW-DF2": {"bonded": "no bond to the slab", "bonded_on_the_clean_face": "Si to 2 Ni; H to 1 Ni (×2)", "bonds_to_the_slab_Å": "none, and the nearest contact is 2.97 Å", "own_bonds_Å": {"Si1–H2": 1.5, "Si1–H3": 1.49, "Si1–H4": 1.49, "Si1–H5": 1.49}, "bader_charge_e": -0.02, "bader_charges_e": {"Si1": 2.61, "H2": -0.67, "H3": -0.66, "H4": -0.65, "H5": -0.65}, "work_function_eV": {"the_layer_alone": 4.92, "with_it": 4.84}, "wavenumbers_cm-1": "39 47 68 120 133 142 865 873 876 934 935 2132 2164 2173 2180", "structure_Å": "Si1 0.00 0.00 4.29; H2 0.55 -0.27 2.92; H3 -1.42 0.44 4.16; H4 0.81 1.08 4.92; H5 0.08 -1.25 5.09"}, "notes": ["SiH4* is bound differently on the clean face (Si to 2 Ni; H to 1 Ni (×2)), so the two faces' values are of unlike states."], "run_times": ["a search for a fragment's layers with the learned potential PET-MAD (97 atoms): 3,870 s on 16 vCPUs (AMD EPYC).", "anneals by molecular dynamics, and relaxations with a learned potential, and not DFT (86 atoms): 100 s on one shared H100.", "relaxations with a learned potential, and not DFT, 2 runs (86 to 91 atoms): 1 to 10 s each on one shared H100.", "rev-vdW-DF2 relaxation of a slab in our DFT code, 9 runs (86 to 91 atoms): 56 to 599 s each on 16 vCPUs (AMD EPYC, Intel Xeon).", "rev-vdW-DF2 single point on a slab in our DFT code, with a search for lower electronic states, 4 runs (86 to 91 atoms): 45 to 583 s each on 16 vCPUs (AMD EPYC, Intel Xeon).", "a search for a fragment's poses with the learned potential PET-MAD (91 atoms): 284 s on 16 vCPUs (AMD EPYC).", "r²SCAN+rVV10 single point on a slab in our DFT code, with a search for lower electronic states, 2 runs (86 to 91 atoms): 115 to 390 s each on 16 vCPUs (AMD EPYC, Intel Xeon).", "optB88-vdW single point on a slab in our DFT code, with a search for lower electronic states, 2 runs (86 to 91 atoms): 53 to 66 s each on 16 vCPUs (AMD EPYC, Intel Xeon).", "RPBE single point on a slab in our DFT code, with a search for lower electronic states, 2 runs (86 to 91 atoms): 58 to 131 s each on 16 vCPUs (AMD EPYC, Intel Xeon).", "rev-vdW-DF2 force constants of an adsorbate by finite differences in our DFT code (91 atoms): 528 s on 16 vCPUs (Intel Xeon)."]}